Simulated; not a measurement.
{"formula": "Ca2SiO4", "space_group": "P2_1/c", "property": "phonon spectrum", "method": {"name": "harmonic phonons by finite displacements in r²SCAN", "program": "The DFT code for the forces and phonopy 4.13 for the interpolation, with our own scripts for the force constants and sums", "known_error": "In our tests of r²SCAN on insulators without moments, the highest optical frequency at Γ, without any longitudinal shift, was typically 1.3% from the measured one (91 crystals) and the entropy at 298 K 1.2% (62), with nine in ten within about 6 and 4%, but one soft polar mode was 30% too low."}, "notes": ["The force constants are from frozen waves at 8 distinct wavevectors, on a superlattice that is at least 11 Å across.", "The LO–TO splitting is from Born charges and ε∞ found by perturbation theory with r²SCAN.", "The optical frequencies at Γ are without the shift of the longitudinal modes.", "The sums over the modes are given whether or not the crystal survives to each temperature, and leave out anharmonicity and thermal expansion.", "An instability between the calculated wavevectors could be missed, as could a weak one to a uniform strain.", "The Debye temperature is that of a Debye spectrum with the same mean frequency, and can lie far from the usual one, which rests on the sound waves.", "The dispersion's lines are in the reciprocal axes of the conventional cell, and run from Γ up to the wave that doubles the primitive cell. A point with * is interpolated, which is least sure for the lowest branches, and can make a real mode imaginary. At ζ = 0 the longitudinal modes have their shift for that direction.", "Wavevectors q are in the reciprocal axes of the conventional cell.", "The remaining notes are on the crystal's structure and ground state.", "A crystal with this formula and space group has been made, but this one began from another, predicted structure, and needn't have the same arrangement of atoms.", "The gap in r²SCAN is typically 20 to 30% too narrow, by our tests."], "values": {"has_imaginary_modes": false, "highest_frequency_cm-1": 1033, "optical_frequencies_at_gamma_cm-1": [111, 126, 127, 134, 139, 143, 143, 149, 165, 177, 179, 186, 192, 194, 200, 206, 209, 209, 213, 216, 217, 224, 234, 237, 238, 240, 247, 250, 253, 260, 260, 260, 265, 270, 273, 282, 283, 283, 286, 290, 293, 303, 304, 305, 316, 376, 384, 394, 398, 411, 420, 426, 457, 492, 494, 495, 504, 526, 529, 529, 531, 532, 536, 552, 562, 840, 841, 841, 843, 858, 864, 865, 878, 914, 916, 917, 937, 948, 966, 986, 1004], "highest_longitudinal_frequency_at_gamma_cm-1": 1033, "frequencies_at_zone_boundary_cm-1": {"q = (0, 1/2, 0)": [71, 71, 84, 84, 127, 127, 140, 140, 142, 142, 158, 158, 178, 178, 185, 185, 189, 189, 200, 200, 207, 207, 219, 219, 223, 223, 238, 238, 245, 245, 255, 255, 256, 256, 261, 261, 272, 272, 282, 282, 293, 293, 302, 302, 305, 305, 350, 350, 384, 384, 402, 402, 409, 409, 443, 443, 494, 494, 505, 505, 525, 525, 535, 535, 538, 538, 565, 565, 842, 842, 842, 842, 861, 861, 874, 874, 913, 913, 946, 946, 967, 967, 1005, 1005], "q = (0, 0, 1/2)": [76, 76, 86, 86, 124, 124, 132, 132, 139, 139, 159, 159, 168, 168, 175, 175, 183, 183, 201, 201, 207, 207, 223, 223, 234, 234, 237, 237, 251, 251, 257, 257, 260, 260, 268, 268, 276, 276, 280, 280, 290, 290, 293, 293, 311, 311, 350, 350, 383, 383, 401, 401, 420, 420, 426, 426, 493, 493, 513, 513, 527, 527, 532, 532, 538, 538, 559, 559, 840, 840, 843, 843, 862, 862, 874, 874, 919, 919, 927, 927, 958, 958, 1025, 1025], "q = (0, 1/2, 1/2)": [84, 84, 104, 104, 105, 105, 119, 119, 145, 145, 163, 163, 163, 163, 181, 181, 193, 193, 202, 202, 210, 210, 222, 222, 222, 222, 234, 234, 247, 247, 252, 252, 266, 266, 270, 270, 270, 270, 280, 280, 299, 299, 304, 304, 325, 325, 329, 329, 385, 385, 401, 401, 403, 403, 426, 426, 496, 496, 520, 520, 524, 524, 534, 534, 536, 536, 566, 566, 842, 842, 842, 842, 866, 866, 869, 869, 922, 922, 923, 923, 959, 959, 1021, 1021], "q = (1/2, 0, 0)": [96, 109, 113, 114, 122, 132, 139, 139, 143, 160, 160, 167, 167, 186, 187, 190, 191, 192, 204, 210, 210, 212, 214, 217, 219, 224, 226, 233, 241, 249, 251, 255, 255, 257, 259, 268, 274, 276, 281, 283, 288, 290, 299, 305, 313, 314, 314, 325, 371, 395, 396, 407, 411, 413, 420, 434, 500, 502, 504, 509, 520, 523, 529, 543, 544, 547, 552, 563, 835, 840, 842, 844, 878, 880, 887, 905, 916, 926, 928, 938, 958, 964, 979, 998], "q = (1/2, 1/2, 1/2)": [100, 100, 123, 123, 126, 126, 138, 138, 152, 152, 155, 155, 180, 180, 192, 192, 195, 195, 199, 199, 206, 206, 218, 218, 222, 222, 225, 225, 244, 244, 251, 251, 258, 258, 264, 264, 279, 279, 283, 283, 293, 293, 294, 294, 318, 318, 329, 329, 390, 390, 397, 397, 399, 399, 422, 422, 506, 506, 512, 512, 526, 526, 533, 533, 546, 546, 554, 554, 839, 839, 842, 842, 875, 875, 897, 897, 915, 915, 944, 944, 973, 973, 973, 973], "q = (1/2, 1/2, 0)": [101, 101, 103, 103, 114, 114, 133, 133, 160, 160, 169, 169, 176, 176, 183, 183, 194, 194, 201, 201, 209, 209, 213, 213, 233, 233, 235, 235, 247, 247, 252, 252, 259, 259, 275, 275, 279, 279, 284, 284, 286, 286, 301, 301, 302, 302, 320, 320, 381, 381, 400, 400, 401, 401, 431, 431, 499, 499, 515, 515, 524, 524, 534, 534, 548, 548, 554, 554, 838, 838, 844, 844, 876, 876, 892, 892, 911, 911, 943, 943, 960, 960, 991, 991], "q = (1/2, 0, 1/2)": [104, 104, 110, 110, 118, 118, 134, 134, 138, 138, 170, 170, 180, 180, 191, 191, 194, 194, 209, 209, 213, 213, 221, 221, 230, 230, 232, 232, 235, 235, 250, 250, 260, 260, 266, 266, 279, 279, 280, 280, 292, 292, 293, 293, 303, 303, 330, 330, 384, 384, 401, 401, 405, 405, 426, 426, 500, 500, 518, 518, 526, 526, 532, 532, 541, 541, 556, 556, 839, 839, 842, 842, 882, 882, 899, 899, 916, 916, 938, 938, 971, 971, 977, 977]}, "dispersion_cm-1": {"(ζ, 0, 0)": {"ζ = 0": [0, 0, 0, 111, 126, 129, 134, 139, 143, 143, 149, 165, 177, 179, 186, 192, 194, 201, 206, 209, 209, 213, 217, 222, 224, 234, 237, 238, 247, 248, 250, 258, 259, 260, 260, 265, 270, 273, 282, 283, 283, 286, 290, 300, 304, 305, 316, 376, 377, 384, 396, 398, 411, 420, 426, 460, 492, 495, 501, 524, 526, 529, 529, 532, 536, 537, 552, 562, 840, 841, 841, 843, 864, 865, 879, 913, 914, 917, 937, 938, 948, 982, 986, 1004], "ζ = 1/4*": [62, 64, 106, 117, 125, 128, 139, 146, 147, 156, 161, 166, 169, 180, 183, 188, 189, 193, 200, 204, 209, 211, 213, 214, 223, 228, 230, 237, 240, 242, 249, 253, 257, 260, 262, 264, 273, 274, 280, 281, 292, 295, 300, 301, 308, 315, 321, 353, 377, 387, 396, 408, 411, 411, 427, 433, 496, 498, 502, 519, 520, 528, 532, 537, 538, 542, 558, 561, 837, 841, 841, 844, 870, 877, 883, 908, 915, 918, 934, 939, 953, 974, 981, 1001], "ζ = 1/2": [96, 109, 113, 114, 122, 132, 139, 139, 143, 160, 160, 167, 167, 186, 187, 190, 191, 192, 204, 210, 210, 212, 214, 217, 219, 224, 226, 233, 241, 249, 251, 255, 255, 257, 259, 268, 274, 276, 281, 283, 288, 290, 299, 305, 313, 314, 314, 325, 371, 395, 396, 407, 411, 413, 420, 434, 500, 502, 504, 509, 520, 523, 529, 543, 544, 547, 552, 563, 835, 840, 842, 844, 878, 880, 887, 905, 916, 926, 928, 938, 958, 964, 979, 998]}, "(0, ζ, 0)": {"ζ = 0": [0, 0, 0, 111, 126, 127, 134, 139, 143, 145, 149, 165, 177, 180, 186, 192, 194, 200, 206, 209, 212, 213, 216, 217, 224, 234, 237, 239, 240, 247, 253, 257, 259, 260, 265, 265, 273, 277, 282, 283, 286, 290, 293, 294, 303, 304, 316, 376, 384, 387, 394, 401, 411, 421, 426, 457, 494, 494, 495, 504, 529, 529, 531, 532, 536, 552, 559, 562, 840, 841, 841, 846, 858, 865, 867, 879, 914, 916, 937, 948, 966, 973, 1004, 1005], "ζ = 1/4*": [39, 44, 69, 103, 116, 124, 131, 141, 143, 150, 150, 173, 177, 178, 185, 192, 196, 198, 200, 203, 205, 212, 215, 218, 220, 232, 237, 237, 245, 246, 253, 254, 256, 260, 263, 266, 269, 272, 283, 284, 286, 296, 296, 301, 305, 306, 325, 374, 380, 384, 395, 401, 415, 418, 426, 454, 492, 495, 501, 504, 527, 528, 531, 533, 536, 546, 563, 563, 840, 841, 842, 845, 859, 864, 870, 877, 913, 915, 941, 948, 965, 971, 1005, 1005], "ζ = 1/2": [71, 71, 84, 84, 127, 127, 140, 140, 142, 142, 158, 158, 178, 178, 185, 185, 189, 189, 200, 200, 207, 207, 219, 219, 223, 223, 238, 238, 245, 245, 255, 255, 256, 256, 261, 261, 272, 272, 282, 282, 293, 293, 302, 302, 305, 305, 350, 350, 384, 384, 402, 402, 409, 409, 443, 443, 494, 494, 505, 505, 525, 525, 535, 535, 538, 538, 565, 565, 842, 842, 842, 842, 861, 861, 874, 874, 913, 913, 946, 946, 967, 967, 1005, 1005]}, "(0, 0, ζ)": {"ζ = 0": [0, 0, 0, 111, 126, 128, 134, 139, 143, 143, 149, 165, 177, 179, 186, 192, 194, 204, 206, 209, 209, 213, 217, 219, 224, 234, 237, 238, 240, 247, 250, 259, 260, 260, 265, 270, 270, 282, 283, 283, 286, 288, 290, 300, 304, 305, 316, 369, 376, 384, 398, 406, 411, 420, 426, 458, 492, 494, 495, 522, 526, 529, 529, 532, 537, 541, 552, 562, 840, 841, 841, 843, 863, 864, 865, 879, 914, 917, 921, 937, 948, 986, 1004, 1032], "ζ = 1/4*": [42, 42, 67, 109, 114, 120, 137, 139, 140, 146, 156, 165, 167, 176, 178, 188, 190, 194, 198, 206, 208, 212, 219, 223, 226, 234, 238, 243, 245, 248, 253, 254, 259, 263, 265, 270, 271, 274, 280, 285, 288, 289, 296, 298, 308, 310, 325, 365, 378, 384, 400, 402, 415, 419, 424, 444, 492, 493, 503, 521, 524, 529, 530, 532, 537, 540, 555, 561, 840, 840, 842, 844, 861, 863, 869, 877, 917, 918, 920, 934, 950, 973, 1014, 1030], "ζ = 1/2": [76, 76, 86, 86, 124, 124, 132, 132, 139, 139, 159, 159, 168, 168, 175, 175, 183, 183, 201, 201, 207, 207, 223, 223, 234, 234, 237, 237, 251, 251, 257, 257, 260, 260, 268, 268, 276, 276, 280, 280, 290, 290, 293, 293, 311, 311, 350, 350, 383, 383, 401, 401, 420, 420, 426, 426, 493, 493, 513, 513, 527, 527, 532, 532, 538, 538, 559, 559, 840, 840, 843, 843, 862, 862, 874, 874, 919, 919, 927, 927, 958, 958, 1025, 1025]}}, "density_of_states": {"bin_width_cm-1": 100, "percent_of_modes": [3, 19, 30, 9, 8, 13, 0, 0, 9, 9, 1]}, "mean_frequency_cm-1": 411, "mean_frequency_by_element_cm-1": {"Ca": 225, "Si": 594, "O": 458}, "debye_temperature_of_the_mean_frequency_K": 788, "widest_gap_cm-1": 269, "branch_groups": [{"branches": 56, "range_cm-1": [0, 460], "kinetic_energy_percent": {"O": 50, "Ca": 42}}, {"branches": 12, "range_cm-1": [492, 566], "kinetic_energy_percent": {"O": 77, "Si": 20}}, {"branches": 4, "range_cm-1": [835, 846], "kinetic_energy_percent": {"O": 96}}, {"branches": 12, "range_cm-1": [858, 1033], "kinetic_energy_percent": {"O": 56, "Si": 43}}], "zero_point_energy_meV_per_atom": 76.4, "vibrational_free_energy_meV_per_atom": {"50 K": 76, "100 K": 75, "200 K": 67, "298 K": 53, "600 K": -27, "1000 K": -186}, "vibrational_entropy_J_per_K_mol_atoms": {"50 K": 0.7, "100 K": 3.7, "200 K": 11.2, "298 K": 17.7, "600 K": 32.0, "1000 K": 43.9}, "isochoric_heat_capacity_J_per_K_mol_atoms": {"50 K": 2.0, "100 K": 7.3, "200 K": 14.3, "298 K": 18.0, "600 K": 22.5, "1000 K": 24.0}, "isochoric_specific_heat_at_298_K_J_per_g_K": 0.731, "mean_on_site_force_constant_N_per_m": {"Ca": 138, "Si": 757, "O": 264}, "rms_displacement_along_one_axis_at_298_K_Å": {"Ca": 0.081, "Si": 0.07, "O": 0.09}, "rms_displacement_along_one_axis_at_0_K_Å": {"Ca": 0.047, "Si": 0.042, "O": 0.058}, "rms_displacement_by_axis_at_298_K_Å": {"Ca": {"a": 0.077, "b": 0.08, "c": 0.081}, "Si": {"a": 0.069, "b": 0.069, "c": 0.07}, "O": {"a": 0.088, "b": 0.089, "c": 0.091}}}, "measured": ["Measured: heat capacity 30.69 cal/(mol K) (larnite, 298 K).", "Measured: heat capacity 18.4 J/(K·mol of atoms) (β (larnite), 298 K).", "Measured: heat capacity 128.8 J/(mol K) (β (larnite), 298 K).", "Measured: standard entropy 127.6 J/(mol K) (β (larnite), 298.15 K).", "Measured: standard entropy 30.5 cal/(mol K) (β, 298 K).", "Measured: standard entropy 124.26 J/(mol K) (β-larnite, 298 K)."], "structure": {"cell": {"a": 5.721, "b": 8.221, "c": 9.109, "beta": 118.4}, "sites": [["Ca", "4e", 0.0832, 0.1573, 0.3729], ["Ca", "4e", 0.3524, 0.0124, 0.1357], ["Si", "4e", 0.2573, 0.694, 0.9625], ["O", "4e", 0.0152, 0.6802, 0.4344], ["O", "4e", 0.1691, 0.6037, 0.7863], ["O", "4e", 0.2877, 0.5611, 0.1034], ["O", "4e", 0.4759, 0.1936, 0.9771]], "relaxed_in": "r²SCAN", "starting_structure": "a calculated one from the Materials Project"}, "ground_state": {"method": "r²SCAN", "program": "dft", "energy_above_hull_meV_per_atom": 7, "magnetic_order": "none"}, "notes_on_the_results": {"notes": ["The zone's boundary is listed only where a wave doubles the cell. The softest mode there has 47% of its kinetic energy on Ca, 37% on O and 16% on Si.", "The remaining notes are on the crystal's structure and ground state.", "The crystal lies 7 meV per atom above another structure of this formula, a measured one (COD 9014595) in space group Pnma."]}, "run_times": {"this_property": ["r²SCAN single point (28 atoms, 32 k-points): 20 s on 4 vCPUs (AMD EPYC).", "r²SCAN single point, 189 runs: from 6 s (28 atoms, 32 k-points) to 26 s (56 atoms, 16 k-points) on 16 vCPUs (AMD EPYC), summing to 49 min.", "r²SCAN DFPT permittivity and Born charges with their ground state (28 atoms, 24 k-points, further k-points of its own for the field's response): 20 s on 16 vCPUs (AMD EPYC).", "phonopy, phonon spectrum and thermal properties from given force constants (28 atoms): 8 s on 4 vCPUs (AMD EPYC).", "phonopy, phonon density of states from given force constants (28 atoms): 4 s on 4 vCPUs (AMD EPYC).", "phonopy, phonon dispersion from given force constants (28 atoms): 2 s on 4 vCPUs (AMD EPYC).", "Together these used 13 vCPU-hours."]}}